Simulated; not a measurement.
{"formula": "LaWB4", "space_group": "Pbam", "property": "orbital make-up of the electronic states", "method": {"name": "r²SCAN, with Löwdin's projections of the states", "program": "our DFT code", "known_error": "In our tests on 61 crystals, our DFT code and VASP agreed within 0.05 eV on a centre and 1 point on a share nine times in ten, but another choice of orbitals often changes a share by 10 to 60% of itself, and typically moves a centre by 0.1 eV, or by 0.3 for an early metal's d and 0.7 for a metal's p."}, "notes": ["Our DFT code projects the states on free atoms' orbitals, made orthogonal by Löwdin's method, and our own script averages over energy, so counts and shares are approximate.", "A shell's centre is the mean energy of the middle 80% of its filled states, over all its element's atoms, and its marks are the means around their 10% and 90% points. Its count includes its share of the bonds, so a formally empty shell has one too.", "The shares of the highest filled and the lowest empty state are means over any states that are degenerate with them. Those within 0.3 eV can differ, since a flatter band nearby can outweigh that state.", "The rest of the states lies in shells that aren't named, such as most elements' outer s, or in no orbital, as between the atoms. Most metals' empty p shells aren't projected on, so their neighbours' counts and shares take in part of that weight.", "The d shell of La is wide enough to take in part of the neighbours' states, so its weight in the filled states can be too high.", "The f shell of La is empty in the free atom, so its count is mixed in from other states, and its weight in the filled states depends much on the projection.", "r²SCAN puts the empty f levels of La too low, so their share of the lowest empty states can be too high.", "These states are calculated without spin–orbit coupling, which would split W 5d.", "The remaining notes are on the crystal's structure and ground state.", "In an intermetallic compound, boride, carbide or silicide of a transition metal, the gap in r²SCAN can be too wide as well as too narrow."], "structure": {"cell": {"a": 6.187, "b": 11.986, "c": 3.75}, "sites": [["La", "4g", 0.1238, 0.1507, 0], ["W", "4g", 0.1256, 0.4182, 0], ["B", "4h", 0.0238, 0.6878, 0.5], ["B", "4h", 0.1109, 0.5452, 0.5], ["B", "4h", 0.1418, 0.9674, 0.5], ["B", "4h", 0.224, 0.8182, 0.5]], "relaxed_in": "r²SCAN", "starting_structure": "a calculated one from the Alexandria database"}, "values": {"filled_shells": {"La 5d": {"electrons_per_atom": 2.1, "centre_eV": -3.51, "lower_mark_eV": -9.2, "upper_mark_eV": -0.9}, "La 4f": {"electrons_per_atom": 0.2, "centre_eV": -2.08, "lower_mark_eV": -6.0, "upper_mark_eV": -0.4}, "W 5d": {"electrons_per_atom": 4.7, "centre_eV": -2.89, "lower_mark_eV": -7.7, "upper_mark_eV": -0.5}, "B 2p": {"electrons_per_atom": 2.5, "centre_eV": -3.91, "lower_mark_eV": -10.0, "upper_mark_eV": -1.3}}, "shares_within_0.3_eV_of_the_valence_band_top_percent": {"W 5d": 66, "B 2p": 19, "La 5d": 6, "La 4f": 4, "the rest": 5}, "shares_within_0.3_eV_of_the_conduction_band_bottom_percent": {"W 5d": 32, "La 5d": 32, "B 2p": 24, "La 4f": 7, "the rest": 6}, "shares_of_the_highest_filled_state_percent": {"W 5d": 59, "B 2p": 21, "La 4f": 7, "La 5d": 5, "the rest": 8}, "shares_of_the_lowest_empty_state_percent": {"La 5d": 39, "W 5d": 29, "B 2p": 22, "La 4f": 6, "the rest": 4}}, "ground_state": {"method": "r²SCAN", "program": "our DFT code", "energy_above_hull_meV_per_atom": 34, "magnetic_order": "none"}, "notes_on_the_results": {"notes": ["Energies are from the valence-band top, and states are counted down to −12 eV, or −17 for La 5d, W 5d and B 2p. A shell may have gaps between its marks, so its centre is a mean and needn't be a level. Weight in a distant band can pull a mark far out, and the centre too."]}, "run_times": {"this_property": ["Our DFT code, r²SCAN single point with density of states (24 atoms, 120 k-points, 675-point k-mesh for the density of states): 36 s on 16 vCPUs (AMD EPYC)."]}}